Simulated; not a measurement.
{"formula": "Cd2TeSe", "space_group": "P-4m2", "property": "self-trapping of a carrier as a small polaron", "of": {"carrier": "electron"}, "method": {"name": "r²SCAN+rVV10 supercell at one k-point, searched from several distortions in PBEsol, with the carrier's self-interaction avoided by taking its energy from an orbital of the distorted, neutral cell and its forces from a run with a twentieth of it", "program": "VASP 6.6.1, with our DFT code for the permittivities", "known_error": "In 34 cases in oxides and halides, of which only three were free holes, it agreed with measurement on whether a carrier traps itself."}, "notes": ["A starting distortion around a single atom was calculated for Cd, and for no other element.", "The values leave out spin–orbit coupling.", "The remaining notes are on the crystal's structure and ground state.", "Without spin–orbit coupling, a narrow gap in r²SCAN+rVV10 of a compound of Sb, Te, Hg or Tl can be too wide as well as too narrow.", "With spin–orbit coupling a gap in r²SCAN+rVV10 is usually too narrow, so it needn't be nearer the real one than the gap without."], "values": {"trapping_energy_eV": 0.0}, "structure": {"cell": {"a": 4.47, "c": 6.284}, "sites": [["Cd", "2g", 0, 0.5, 0.2679], ["Te", "1a", 0, 0, 0], ["Se", "1c", 0.5, 0.5, 0.5]], "relaxed_in": "r²SCAN+rVV10", "starting_structure": "a calculated one from the Materials Project"}, "ground_state": {"method": "r²SCAN+rVV10", "program": "our DFT code", "energy_above_hull_meV_per_atom": 15, "magnetic_order": "none"}, "notes_on_the_results": {"notes": ["The supercell has 48 atoms, and its images lie 11.8 Å apart. In that cell, at one mean-value k-point, away from Γ, VASP relaxed one starting distortion with PBEsol, in which it never bound the electron, and then that one with r²SCAN+rVV10. In r²SCAN+rVV10, at that k-point, the undistorted cell's lowest empty orbital is 45% on Cd, 33% on Se and 23% on Te, counting only what lies within spheres about the atoms, which would miss much of it if it is s-like.", "No self-trapped electron was found. From the likeliest starting structure it spread too far to count as localised in both functionals, even when the forces that it exerts on the atoms were artificially increased. So the trapping energy is given as 0. A large polaron, wider than the cell, isn't ruled out."]}, "run_times": {"this_property": ["Our DFT code, r²SCAN single point, 2 runs (4 atoms): 7 s (72 k-points) and 9 s (294 k-points) on 4 vCPUs (AMD EPYC).", "Our DFT code, r²SCAN single point with band energies, 2 runs (4 atoms, 245 k-points): 7 s (bands at 3 k-points) and 16 s (bands at 100 k-points) on 4 vCPUs (AMD EPYC).", "Our DFT code, r²SCAN DFPT Γ-point phonons, permittivity and Born charges with their ground state (4 atoms, 245 k-points, 1,296-point k-mesh for the density and further k-points of its own for the field's response): 25 s on 16 vCPUs (AMD EPYC)."]}}